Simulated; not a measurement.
{"formula": "TiV2Pd", "space_group": "P4_2/mmc", "property": "a calculation that gave no result", "of": {"calculation": "the spins' linear response", "settings": {"transition": "Néel", "functional": "r2SCAN"}}, "method": {"name": "the spins' linear response, for the crystal as relaxed in r²SCAN", "program": "dft"}, "notes": ["The remaining notes are on the crystal's structure and ground state.", "r²SCAN can give a metal moments that are too large, or that the real one lacks, and can choose the wrong order."], "caution": "The crystal's structure or ground state is in some doubt; see the notes after the results.", "structure": {"cell": {"a": 4.866, "c": 4.922}, "sites": [["Ti", "2e", 0, 0, 0.25], ["V", "4k", 0.2508, 0.5, 0.5], ["Pd", "2c", 0, 0.5, 0]], "relaxed_in": "r²SCAN", "starting_structure": "a calculated one from the Open Quantum Materials Database"}, "ground_state": {"method": "r²SCAN", "program": "dft", "energy_above_hull_meV_per_atom": 65, "magnetic_order": "antiferromagnetic"}, "notes_on_the_results": {"notes": ["The calculation in r²SCAN gave no ordering temperature. The response couldn't be completed, as happens where a moment dies on the finer mesh or the state is unstable, so there are no values.", "The remaining notes are on the crystal's structure and ground state.", "In its magnetic order, a distortion strains the crystal by up to 0.2%, which is averaged out in the structure that is given."]}, "run_times": {"this_calculation": ["r²SCAN single point (8 atoms, 128 k-points, spin-polarised, light settings): 20 s on 4 vCPUs (Intel Xeon).", "r²SCAN single point with exchange couplings, stopped by an error (8 atoms, 686 k-points, spin-polarised): 4.5 min on 16 vCPUs (AMD EPYC).", "Together these used 73 vCPU-minutes."]}}